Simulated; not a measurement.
{"formula": "FeAuF6", "space_group": "R-3", "property": "orbital make-up of the electronic states", "method": {"name": "r²SCAN+U (U = 2.5 eV on Fe), with Löwdin's projections of the states", "program": "our DFT code", "known_error": "In our tests on eleven compounds of Cr to Ni, VASP's U, which acts on other orbitals than our DFT code's, gave the d states 1 to 9 points more of the valence edge, in one made the lowest empty state another band's, and moved the d states' centre up by up to 0.4 eV and the anion's p down by up to 0.6 in the five where those were compared, while another choice of orbitals often changes a share by 10 to 60% of itself."}, "notes": ["Our DFT code projects the states on free atoms' orbitals, made orthogonal by Löwdin's method, and our own script averages over energy, so counts and shares are approximate.", "A shell's centre is the mean energy of the middle 80% of its filled states, over all its element's atoms, and its marks are the means around their 10% and 90% points. Its count includes its share of the bonds, so a formally empty shell has one too.", "What a shell has below the lowest energy that is counted, as in the 2s bands of N, O and F, is left out, so its count can be short.", "Energies are from the valence-band top, and states are counted down to −12 eV. A shell may have gaps between its marks, so its centre is a mean and needn't be a level. Weight in a distant band can pull a mark far out, and the centre too.", "The U lowers the filled states of the shell that it acts on and raises the empty ones, so these figures depend on its size.", "The shares of the highest filled and the lowest empty state are means over any states that are degenerate with them. Those within 0.3 eV can differ, since a flatter band nearby can outweigh that state.", "The rest of the states lies in shells that aren't named, such as most elements' outer s, or in no orbital, as between the atoms. Most metals' empty p shells aren't projected on, so their neighbours' counts and shares take in part of that weight.", "These states are calculated without spin–orbit coupling, which would split Au 5d.", "The remaining notes are on the crystal's structure and ground state.", "r²SCAN+U can choose the wrong magnetic order, or give one to a crystal that really has none."], "caution": "The crystal's structure or ground state is in some doubt; see the notes after the results.", "values": {"filled_shells": {"Fe 3d": {"electrons_per_atom": 5.5, "centre_eV": -5.93, "lower_mark_eV": -7.4, "upper_mark_eV": -2.1}, "Au 5d": {"electrons_per_atom": 8.7, "centre_eV": -3.33, "lower_mark_eV": -6.2, "upper_mark_eV": -0.7}, "F 2p": {"electrons_per_atom": 5.6, "centre_eV": -3.36, "lower_mark_eV": -6.0, "upper_mark_eV": -1.5}}, "shares_within_0.3_eV_of_the_valence_band_top_percent": {"F 2p": 49, "Au 5d": 45, "Fe 3d": 2, "the rest": 3}, "shares_within_0.3_eV_of_the_conduction_band_bottom_percent": {"Au 5d": 58, "F 2p": 37, "Fe 3d": 1, "the rest": 4}, "shares_of_the_highest_filled_state_percent": {"F 2p": 52, "Au 5d": 46, "the rest": 2}, "shares_of_the_lowest_empty_state_percent": {"Au 5d": 58, "F 2p": 35, "the rest": 6}, "other_spins_edge_below_the_valence_band_top_eV": 0.88, "other_spins_edge_above_the_conduction_band_bottom_eV": 1.41, "top_and_bottom_have_opposite_spins": true}, "structure": {"cell": {"a": 5.136, "c": 14.135}, "sites": [["Fe", "3a", 0, 0, 0], ["Au", "3b", 0, 0, 0.5], ["F", "18f", 0.0168, 0.3735, 0.7457]], "relaxed_in": "r²SCAN+U (U = 2.5 eV on Fe)", "starting_structure": "a calculated one, made by putting other elements into a structure from the Materials Project or the Crystallography Open Database and relaxing it with the learned potential PET-OMat"}, "ground_state": {"method": "r²SCAN+U", "program": "our DFT code", "energy_above_hull_meV_per_atom": 88, "magnetic_order": "ferrimagnetic"}, "notes_on_the_results": {"notes": ["The remaining notes are on the crystal's structure and ground state.", "The crystal has moments on Au, which has no U, and in our tests on such compounds the gap in r²SCAN+U was typically a third of HSE06's."]}, "run_times": {"this_property": ["Our DFT code, r²SCAN+U single point with density of states (8 atoms, 6×6×6 k-mesh, 13×13×13 k-mesh for the density of states, spin-polarised): 19 s on 16 vCPUs (AMD EPYC)."]}}